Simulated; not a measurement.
{"formula": "HoOCl", "space_group": "P4/nmm", "property": "large polarons", "method": {"name": "r²SCAN, by Fröhlich's model and Feynman's solution of it, from the band masses, the Born charges and the vibrations at Γ", "program": "our DFT code", "known_error": "In our tests on six simple semiconductors and halides, the electrons' coupling lay within 20% of the value that follows from measurements in five (listed by Devreese, arXiv:cond-mat/0004497) and was half of it in CuCl (whose measured phonon we took from memory), and holes, edges of d or f bands and compounds of Pb, Bi or Po weren't tested; none of those tests used our PAW files with 4f in the core."}, "notes": ["With 4f held in the core, the band edges are those of the other electrons, and the real crystal may have a 4f level between them.", "Masses are in electron masses, at the polar phonons' energy from each band edge, and α is the Fröhlich coupling. The model leaves out short-range forces, which can trap a carrier whatever its α.", "The remaining notes are on the crystal's structure and ground state.", "A real form can lie above another if it is made at high pressure or temperature. DFT can also misrank two forms, as r²SCAN puts rutile above anatase, and hcp Co above bcc.", "Ho is calculated as trivalent, with its 4f electrons held in the core, so their moment and levels are left out. Its PAW file is pslibrary's, regenerated with an added f projector that was set by agreement with VASP.", "The gap in r²SCAN is usually too narrow, but the 4f levels that are left out, above all Pr's and Tb's, can really lie inside a wide gap, and make the real one narrower still."], "structure": {"origin_choice": 2, "cell": {"a": 3.851, "c": 6.69}, "sites": [["Ho", "2c", 0.25, 0.25, 0.1661], ["O", "2a", 0.75, 0.25, 0], ["Cl", "2c", 0.25, 0.25, 0.6309]], "relaxed_in": "r²SCAN", "starting_structure": "a measured one from the Crystallography Open Database"}, "values": {"electron_frohlich_coupling": 2.63, "electron_polaron_binding_meV": 113, "hole_frohlich_coupling": 4.43, "hole_polaron_binding_meV": 196, "hole_polaron_mass_m_e": 4.9, "mean_longitudinal_polar_phonon_meV": 41}, "ground_state": {"method": "r²SCAN", "program": "our DFT code", "energy_above_hull_meV_per_atom": 24, "magnetic_order_without_4f_moments": "none"}, "notes_on_the_results": {"notes": ["ε∞ is 4.01 and ε₀ is 15.7, and 1/ε∞ − 1/ε₀, as a mean over directions, is 0.184. The longitudinal polar modes that screen most lie between 17 and 71 meV. One mean stands for them only roughly.", "Electrons, at Γ: the conductivity mass is 0.58, and α uses ⟨√m⟩² = 0.57, over 2 bands. Summed over the polar modes, α is 2.63, and with a mean phonon of 41 meV the length √(ħ/2mω) is 12.7 Å. The polaron is bound by 113 meV, and its mass is 1.0. The bands' mixing, which is left out, would make the polaron heavier.", "Holes, at Γ: the conductivity mass is 1.3, and α uses ⟨√m⟩² = 1.6, over 2 bands. Summed over the polar modes, α is 4.43, and with a mean phonon of 41 meV the length √(ħ/2mω) is 7.5 Å. The polaron is bound by 196 meV, and its mass is 4.9. With the band's anisotropy, the coupling is taken to add to the polaron's mass as α = 4.92 would in a round band. The bands' mixing, which is left out, would make the polaron heavier. By direction and band, the masses run from about 0.38 to 11 or more, so one mass stands for them only roughly.", "The remaining notes are on the crystal's structure and ground state.", "The crystal lies 24 meV per atom above another structure of this formula, one built by analogy with a form of DyOCl, in space group R-3m."]}, "run_times": {"this_property": ["Our DFT code, r²SCAN DFPT Γ-point phonons, permittivity and Born charges with their ground state (6 atoms, 100 k-points, 400-point k-mesh for the field's response in a reduced basis, 1,152-point k-mesh for the sum of the electric susceptibility): 94 s on 4 vCPUs (AMD EPYC).", "Our DFT code, r²SCAN single point with band energies, 2 runs (6 atoms, 100 k-points): 5 s (bands at 5 k-points) and 7 s (bands at 49 k-points) on 4 vCPUs (AMD EPYC).", "Together these used 7.1 vCPU-minutes."]}}